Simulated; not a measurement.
{"compound": "Ta(C9H20N3)(NMe2)4", "formula": "C17H44N7Ta", "g_per_mol": 527.5, "ligands_with_charges_guessed_from_their_bond_lengths": {"C9H20N3": "CCN=C([N-]C(C)(C)C)N(C)C, bound by 2 N", "NMe2": "C[N-]C, bound by 1 N"}, "crystal": "The start is a measured structure (at 100 K, Chen et al., 2010, doi:10.1021/cm9009767; COD 4000926). As it's used here, it's in P2_1/c and is made of molecules, with 4 C17H44N7Ta in a primitive cell.", "method": "Plane-wave PAW DFT in VASP 6.6.1, at 520 eV, without spin–orbit coupling. rev-vdW-DF2 relaxed the crystal, with its cell and in its starting symmetry unless a mode at Γ proved clearly unstable, and the free molecule. r²SCAN-D4, r²SCAN+rVV10 and, in all but the dearest crystals, PBE0-D4 are single points on those structures. The compound is taken to stay this crystal and to evaporate whole: melting, other crystal forms, the loss of a ligand and decomposition weren't calculated, so a value doesn't show that it can be sublimed. Each molecule is in a cube that keeps it over 9 Å from its images, with a dipole correction. The crystal's k-mesh is 2×1×1 for its energies, in a primitive cell of 11.2×14.4×14.5 Å, and repeats over at least 10.5 Å for its relaxation. PBE0's exact exchange is cut off at 7 Å in both phases. No larger or smaller molecule was tried in the vapour. Every method shares rev-vdW-DF2's harmonic vibrations. The crystal has no thermal expansion or disorder, which overstates the entropy of sublimation and the pressure. The gas is ideal, with one conformer and any mirror image. Above its melting point the real pressure is the liquid's, which is lower. The vibrations come from finite differences, of 0.015 Å in the gas and 0.015 Å in the crystal, in a cell of 276 atoms at one k-point, with Phonopy and no dipole–dipole correction. Imaginary modes count as real, and none as under 8 cm⁻¹. By our own approximation, each group that can turn has a weak further spring, so that its entropy tends to a free rotor's and doesn't grow without limit.", "known_errors": ["In a check against measurements, rev-vdW-DF2 met our marks for enthalpies and temperatures, but missed our mark for changes between like compounds. They're mostly halides, carbonyls, cyclopentadienyls and β-diketonates, with no amide or alkoxide. Some vibrations, single points and gases' shapes were redone after its first scores.", "On 69 measured crystals the enthalpy's mean error was 13% in rev-vdW-DF2, 13% in r²SCAN-D4, 19% in r²SCAN+rVV10 and 11% in PBE0-D4, with biases of +8%, +3%, +17% and +3%. Part of that is the measurements', as two of one compound differ by 13% on average, in the 39 that have several. In rev-vdW-DF2 the change between 92 like pairs was off by 14 kJ/mol (81% of its mean size), with the right sign in 40 of the 53 changes of 10 kJ/mol or more.", "On 29, the kelvins at which a measured pressure is reached were off by 8%, 12%, 8% and 12%, in that order of methods, and the pressures by a mean 1.0, 1.6, 1.0 and 1.7 powers of ten. For the 16 metal-organics, hypothetical packings included, log10 of the calculated pressure over the measured one averaged +1.2, +1.9, +0.1 and +2.4, and 9 M(acac)3's entropies of sublimation were 12 to 20% too high, which r²SCAN+rVV10's high enthalpies offset.", "Hypothetical packings were off by 24% in 25 enthalpies and 15% in 6 temperatures, in rev-vdW-DF2. The worst temperature, ZrBr4's, was off by -44%.", "A second DFT program, our DFT code, repeated 44 early crystals' static energies on the same structures. It differed by a mean 1.5% in r²SCAN+rVV10, but was always lower in rev-vdW-DF2: by 4 to 7% for compounds with carbon, and by up to 18% for halides.", "In small crystals, 680 eV (six tested) or finer grids (five) moved the static energies by 0.6% at most. Another 3 Å on the least vacuum and the mesh's least repeat (eleven) moved them by up to 0.3%, or 2% in SbI3. A larger cell for the vibrations moved six crystals' entropies by up to 1.6%, and their lowest optical modes by up to 7%, but in 39 whose first cell had forces of over 0.04 eV/Å it moved the entropy by up to 6%, and in 17 of those a low mode by 10 to 58%. ", "For a random 30 early molecules of over 35 atoms, a longer search of the gas's shapes, from another seed, gained at most 0.6 kJ/mol (0.3% of the static energy). "], "spin": {"net_unpaired_electrons": "0", "about": "No other spin of the crystal's own molecule was calculated."}, "sublimation": [{"change": "Ta(C9H20N3)(NMe2)4, crystal → Ta(C9H20N3)(NMe2)4, gas", "static_energy_kJ_per_mol": {"rev-vdW-DF2": 126.0, "r²SCAN-D4": 109.7, "r²SCAN+rVV10": 132.5, "PBE0-D4": 99.0, "range": "33.5 kJ/mol, 29% of their mean size"}, "enthalpy_at_298_K_kJ_per_mol": {"rev-vdW-DF2": 123.3, "r²SCAN-D4": 107.0, "r²SCAN+rVV10": 129.7, "PBE0-D4": 96.3, "range": "33.4 kJ/mol, 29% of their mean size"}, "entropy_at_298_K_and_1_bar_J_per_mol_K": 226, "zero_point_change_kJ_per_mol": -1.1}], "vapour_pressure_over_the_crystal": {"°C": [25, 125, 175, 225], "log10_Pa": {"r²SCAN-D4": [-2.0, 2.7, 4.3, 5.5], "r²SCAN+rVV10": [-5.9, -0.3, 1.6, 3.1], "PBE0-D4": [-0.1, 4.1, 5.5, 6.6]}, "K_at_which_it_is_133_Pa_(1_Torr)": {"rev-vdW-DF2": 441, "r²SCAN-D4": 382, "r²SCAN+rVV10": 464, "PBE0-D4": 343, "range": "121 K, 30% of their mean size"}}, "parts_of_the_first_static_energy_kJ_per_mol": {"parting_the_rigid_molecules_in_rev-vdW-DF2": 129.6, "their_relaxing_in_the_gas_in_rev-vdW-DF2": -3.6, "the_D4_term_of_r²SCAN-D4": 77.2, "the_D4_term_of_PBE0-D4": 116.2}, "in_rev-vdW-DF2": {"mean_bonds_Å": {"measured": {"Ta–N": 2.102}, "relaxed_crystal": {"Ta–N": 2.12}, "gas": {"Ta–N": 2.122}}, "crystal": {"density_g_per_cm3": 1.523, "short_contacts_between_molecules_Å": {"H···H": 2.17, "C···H": 2.83, "C···C": 3.51}, "lowest_optical_modes_at_Γ_cm-1": "18 19 19 25 28 29 29 31 31 35 37 38", "space_group": "P2_1/c", "hall_symbol": "-P 2ybc", "cell_Å_and_degrees": [11.163, 14.41, 16.813, 90.0, 121.728, 90.0], "fractional_sites": "Ta 0.6849 0.7752 0.9732; N 0.0820 0.6822 0.1692; N 0.6389 0.6669 0.8817; N 0.5168 0.7485 0.9860; N 0.6125 0.8727 0.8701; N 0.7533 0.8745 0.0763; N 0.8245 0.6755 0.0881; N 0.9177 0.7599 0.0241; C 0.1189 0.5848 0.1918; C 0.1377 0.7426 0.2508; C 0.7223 0.5863 0.8904; C 0.4999 0.6599 0.7971; C 0.4591 0.6569 0.9813; C 0.4402 0.8176 0.0051; C 0.5969 0.8639 0.7788; C 0.5608 0.9638 0.8760; C 0.8380 0.9539 0.0827; C 0.7577 0.8636 0.1637; C 0.7830 0.5229 0.1376; C 0.0854 0.6954 0.9830; C 0.9458 0.8383 0.9077; C 0.1441 0.8445 0.0734; C 0.8187 0.6258 0.1610; C 0.0231 0.7837 0.9995; C 0.9433 0.7038 0.0948; H 0.0693 0.5434 0.1272; H 0.0887 0.5548 0.2395; H 0.2343 0.5779 0.2261; H 0.1123 0.8154 0.2284; H 0.2534 0.7354 0.2936; H 0.0953 0.7264 0.2960; H 0.7392 0.5817 0.8310; H 0.6687 0.5208 0.8897; H 0.8255 0.5883 0.9558; H 0.5065 0.6539 0.7336; H 0.4358 0.7213 0.7889; H 0.4426 0.5973 0.7984; H 0.3444 0.6550 0.9290; H 0.5107 0.6045 0.9619; H 0.4724 0.6363 0.0494; H 0.4406 0.8013 0.0700; H 0.4858 0.8870 0.0130; H 0.3279 0.8205 0.9475; H 0.6576 0.9184 0.7683; H 0.4849 0.8724 0.7217; H 0.6338 0.7958 0.7710; H 0.6215 0.0204 0.8685; H 0.5669 0.9727 0.9429; H 0.4495 0.9731 0.8186; H 0.7961 0.0191 0.0944; H 0.8403 0.9620 0.0185; H 0.9486 0.9468 0.1423; H 0.7200 0.9272 0.1811; H 0.8670 0.8507 0.2231; H 0.6918 0.8051 0.1600; H 0.6834 0.5153 0.0701; H 0.7710 0.4886 0.1918; H 0.8653 0.4862 0.1327; H 0.0007 0.6519 0.9285; H 0.1576 0.7144 0.9595; H 0.1453 0.6546 0.0477; H 0.8641 0.7950 0.8513; H 0.0210 0.8602 0.8877; H 0.8949 0.9007 0.9146; H 0.1029 0.9068 0.0892; H 0.2103 0.8675 0.0463; H 0.2113 0.8058 0.1383; H 0.7357 0.6578 0.1689; H 0.9176 0.6330 0.2293"}, "gas": {"Ta(C9H20N3)(NMe2)4": {"search": "The learned potential OrbMol-v2 relaxed 40 shaken starts, with any groups turned, and no other isomer tried. DFT relaxed the shape that it has in the crystal's start, and the potential's lowest. They ended within 0.3 kJ/mol.", "ligand_atoms_at_bonding_distance": "Ta has 6 N", "dipole_D": 1.76, "symmetry_within_0.3_Å": {"symmetry_number": 1, "is_chiral": true}, "lowest_modes_cm-1": "35 42 58 61 73 86 90 97 100 111 117 121", "structure_Å": "Ta 0.221 0.532 -0.473; N -1.506 -2.177 2.113; N 1.016 -0.896 -1.731; N -0.819 1.353 -2.006; N 1.921 1.648 -0.394; N -0.723 1.785 0.866; N -1.467 -0.951 -0.007; N 0.378 -0.940 1.222; C -2.165 -3.413 1.724; C -2.185 -1.449 3.178; C 0.966 -2.339 -1.637; C 1.568 -0.502 -3.020; C -1.523 0.619 -3.040; C -0.930 2.786 -2.222; C 3.251 1.206 -0.805; C 2.014 3.044 0.024; C -0.177 2.089 2.178; C -2.112 2.200 0.810; C -3.264 -2.106 -1.284; C 1.512 -3.038 1.990; C 2.741 -0.888 1.748; C 1.120 -1.172 3.617; C -2.896 -1.039 -0.248; C 1.396 -1.509 2.139; C -0.885 -1.385 1.109; H -1.627 -3.871 0.883; H -3.228 -3.288 1.435; H -2.131 -4.117 2.575; H -1.652 -0.513 3.388; H -2.199 -2.056 4.100; H -3.237 -1.198 2.920; H 1.982 -2.789 -1.659; H 0.408 -2.776 -2.494; H 0.467 -2.654 -0.713; H 2.609 -0.868 -3.145; H 1.577 0.593 -3.129; H 0.977 -0.928 -3.858; H -1.195 0.942 -4.050; H -1.331 -0.457 -2.942; H -2.621 0.785 -2.992; H -1.990 3.111 -2.293; H -0.458 3.348 -1.405; H -0.439 3.080 -3.173; H 3.979 1.309 0.026; H 3.628 1.826 -1.643; H 3.236 0.157 -1.120; H 2.695 3.162 0.892; H 1.029 3.442 0.295; H 2.429 3.665 -0.796; H -0.262 3.172 2.409; H 0.882 1.802 2.242; H -0.724 1.549 2.980; H -2.221 3.276 1.063; H -2.735 1.637 1.540; H -2.528 2.032 -0.191; H -2.751 -1.916 -2.237; H -4.350 -2.101 -1.471; H -2.978 -3.112 -0.946; H 1.776 -3.311 0.957; H 2.307 -3.415 2.654; H 0.573 -3.536 2.265; H 2.987 -1.133 0.704; H 3.540 -1.278 2.397; H 2.712 0.208 1.844; H 0.958 -0.093 3.751; H 1.987 -1.466 4.231; H 0.243 -1.715 3.994; H -3.236 -0.058 -0.623; H -3.453 -1.220 0.689"}}}, "run_times": ["r²SCAN single point on a molecule, to choose its spin, in VASP (69 atoms): 79 s on 32 vCPUs (AMD EPYC).", "rev-vdW-DF2 relaxation of a crystal and its cell in VASP (276 atoms): 2,170 s on 32 vCPUs (AMD EPYC).", "rev-vdW-DF2 force constants of a crystal by finite differences in VASP, 15 runs (276 atoms): 1,880 to 7,240 s each on 32 vCPUs (AMD EPYC, Intel Xeon).", "phonons and free energies from the force constants, in Phonopy (276 atoms): 14 s on 4 vCPUs (AMD EPYC).", "single points on a crystal, up to r²SCAN+rVV10, in VASP (276 atoms): 869 s on 32 vCPUs (AMD EPYC).", "single points on a crystal, up to PBE0, in VASP (276 atoms): 2,002 s on 32 vCPUs (AMD EPYC).", "rev-vdW-DF2 single point on a molecule in its crystal's shape, in VASP (69 atoms): 104 s on 32 vCPUs (AMD EPYC).", "a search of a molecule's shapes, with the learned potential OrbMol-v2 (69 atoms): 323 s on 8 vCPUs (AMD EPYC).", "rev-vdW-DF2 relaxation of a molecule in VASP, 2 runs (69 atoms): 858 to 948 s each on 32 vCPUs (AMD EPYC).", "rev-vdW-DF2 force constants of a molecule by finite differences in VASP, 15 runs (69 atoms): 937 to 1,249 s each on 32 vCPUs (AMD EPYC, Intel Xeon).", "single points on a molecule, up to r²SCAN+rVV10, in VASP (69 atoms): 534 s on 32 vCPUs (AMD EPYC).", "single points on a molecule, up to PBE0, in VASP (69 atoms): 250 s on 32 vCPUs (AMD EPYC)."]}